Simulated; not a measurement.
{"formula": "MgNi4P3", "space_group": "P4/mmm", "property": "plasma frequency and Fermi velocity", "method": {"name": "r²SCAN", "program": "The DFT code and BoltzTraP2 26.3.1", "known_error": "In our tests on 28 metals, its plasma frequencies missed the measured ones by 13% in the median and were mostly too high, most of all in the magnets Fe and FeSn, at 1.7 and 2.6 times the measured."}, "notes": ["BoltzTraP2 interpolated the bands from 450 irreducible k-points. The sums over the Fermi surface are at 300 K, without spin–orbit coupling. The plasma frequency is Drude's, unscreened. All electrons are taken to have one mean free path λ, which isn't calculated. Correlations that make electrons heavier are left out."], "structure": {"cell": {"a": 3.791, "c": 6.99}, "sites": [["Mg", "1a", 0, 0, 0], ["Ni", "4i", 0, 0.5, 0.3155], ["P", "1b", 0, 0, 0.5], ["P", "2h", 0.5, 0.5, 0.156]], "relaxed_in": "r²SCAN", "starting_structure": "a calculated one from the Alexandria database"}, "values": {"plasma_frequency_eV": 4.82, "rms_fermi_velocity_1e5_m_per_s": 4.65, "resistivity_times_mean_free_path_1e-16_ohm_m2": 10.3, "lowest_plasma_frequency_eV": 3.86, "highest_plasma_frequency_eV": 5.23, "resistivity_times_mean_free_path_along_best_axis_1e-16_ohm_m2": 8.9, "resistivity_times_mean_free_path_along_worst_axis_1e-16_ohm_m2": 14.8}, "ground_state": {"method": "r²SCAN", "program": "dft", "energy_above_hull_meV_per_atom": 7, "magnetic_order": "none"}, "notes_on_the_results": {"notes": ["The plasma frequency is 5.23 eV in the ab plane and 3.86 along c, with a root mean square of 4.82. On their own k-mesh, these sums have 0.52 states per eV and atom at the Fermi level.", "The resistivity times λ is 8.90 × 10⁻¹⁶ Ω m² in the ab plane and 14.8 along c, with a harmonic mean of 10.3."]}, "run_times": {"this_property": ["r²SCAN single point with band energies, 2 runs (8 atoms, 432 k-points): 13 s (bands at 84 k-points) and 18 s (bands at 196 k-points) on 4 vCPUs (AMD EPYC).", "r²SCAN single point with band energies, 3 runs (8 atoms, 432 k-points): from 9 s to 10 s (both of those: bands at 320 k-points) on 16 vCPUs (AMD EPYC), summing to 28 s.", "BoltzTraP2, band interpolation and Boltzmann transport, 3 runs (8 atoms, 5 bands): from 4 s (84 irreducible k-points) to 4 s (450 irreducible k-points) on 4 vCPUs (AMD EPYC), summing to 12 s.", "Together these used 10 vCPU-minutes."]}}